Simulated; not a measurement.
{"formula": "LiTiCoH6", "space_group": "F-43m", "property": "relaxed structure and formation energy", "method": {"name": "r²SCAN", "program": "dft", "known_error": "On compounds other than oxides and halides in our tests, it missed measured formation enthalpies by 0.06 eV per atom and volumes by 1.6% on average. Its competing phases and elements may have used any of our builds. Put on one zero, their energies agreed within 0.13 meV per atom in nine of ten, but about one magnetic run in fifty ended in another state."}, "notes": ["A learned potential took the relaxation's first steps, and DFT finished it. No distortion of lower symmetry was looked for, except any that an order of spins or orbitals brings, so the crystal may be unstable against one.", "The hull is built from a list of measured and predicted phases of these elements, in the same method. Most of those were relaxed by a learned potential and then loosely by DFT, which in a few left the potential's cell as it was.", "In our tests the cohesive energies of 22 transition metals missed by 0.4 eV per atom on average, and a compound carries its elements' errors in proportion.", "The formation energy leaves out zero-point energy, which matters with so much hydrogen.", "Our list of phases has no other structure of this formula, so none was compared.", "r²SCAN can choose the wrong magnetic order, or give one to a crystal that really has none.", "r²SCAN puts the magnetic metals Cr, Fe and Co too low in energy beside many of their compounds, so this crystal's energy above the hull may be too high."], "caution": "Some of these results are doubtful; see the notes after them.", "structure": {"cell": {"a": 6.21}, "sites": [["Li", "4a", 0, 0, 0], ["Ti", "4b", 0.5, 0.5, 0.5], ["Co", "4c", 0.25, 0.25, 0.25], ["H", "24g", 0.4989, 0.25, 0.25]], "relaxed_in": "r²SCAN", "before_relaxation": {"source": "a calculated one, made by putting other elements into a structure from the Materials Project or the Crystallography Open Database and relaxing it with the learned potential PET-OMat", "space_group": "F-43m", "cell": {"a": 6.123}, "sites": [["Li", "4a", 0, 0, 0], ["Ti", "4b", 0.5, 0.5, 0.5], ["Co", "4c", 0.25, 0.25, 0.25], ["H", "24g", 0.5073, 0.25, 0.25]]}}, "values": {"formation_energy_eV_per_atom": -0.279, "energy_above_hull_meV_per_atom": 46, "cohesive_energy_eV_per_atom": 3.06, "band_gap_eV": 0.09, "gap_is_direct": false, "least_direct_gap_eV": 0.14, "density_g_per_cm3": 3.32, "volume_Å3_per_atom": 6.65, "magnetic_order": "ferromagnetic", "kind_of_order_is_decided_in_this_method": true, "net_moment_μB_per_formula_unit": 2.0, "dimensions_of_bonding": 3, "is_polar": false, "nearest_neighbours_Å": {"Co–H": 1.55, "Li–H": 2.2, "Ti–H": 2.2}, "neighbours": {"Li": "12 H at 2.20 Å [LiH₁₂ cuboctahedron]", "Ti": "12 H at 2.20 Å and 4 Co at 2.69 Å [TiH₁₂ cuboctahedron]", "Co": "6 H at 1.55 Å, 4 Ti at 2.69 Å and 4 Li at 2.69 Å [CoH₆ octahedron]", "H": "1 Co at 1.55 Å, 2 Ti at 2.20 Å and 2 Li at 2.20 Å"}, "shortest_distances_of_other_pairs_Å": {"Li–Ti": 3.11}, "lowest_mixture_of_other_formulas": [{"formula": "Li3CoH6", "space_group": "P-31c", "share_of_atoms": 0.37, "formation_energy_eV_per_atom": -0.389, "structure_is_from": "our own calculations"}, {"formula": "TiH2", "space_group": "I4/mmm", "share_of_atoms": 0.333, "formation_energy_eV_per_atom": -0.544, "structure_is_from": "the Materials Project"}, {"formula": "H2", "share_of_atoms": 0.222}, {"formula": "Co", "share_of_atoms": 0.074}], "energy_above_that_mixture_meV_per_atom": 46}, "notes_on_the_results": {"notes": ["Through its 12 H, Li shares faces with 6 Ti and 4 Co, and corners with 12 Li. Through its 12 H, Ti shares faces with 6 Li and 4 Co, and corners with 12 Ti. Through its 6 H, Co shares faces with 4 Li and 4 Ti.", "The formation energy is relative to bcc Li, ω-Ti (lower in r²SCAN than its usual form), ferromagnetic fcc Co (lower in r²SCAN than its usual form) and H₂ molecules.", "The band gap is indirect, from L to a point near k = (0.62, 0.62, 0.01). Both edges of the gap belong to the majority spin. The least direct gap within one spin lies at a point near k = (0.64, 0.64, 0). Here k is in the reciprocal axes of the conventional cell.", "Calculated moments can open a gap as narrow as this crystal's in one that is really a metal, as r²SCAN's do in TaSe₂, though a real gap may also be wider."]}, "run_times": {"relaxation_and_ground_state": ["r²SCAN single point, 10 runs: from 3 s (9 atoms, 7×7×7 k-mesh, light settings) to 25 s (18 atoms, 256 k-points, spin-polarised, light settings) on 4 vCPUs, summing to 1.7 min.", "r²SCAN single point, 3 runs (spin-polarised): from 8 s (18 atoms, 392 k-points) to 14 s (36 atoms, 108 k-points, light settings) on 16 vCPUs (Intel Xeon), summing to 32 s.", "r²SCAN relaxation (9 atoms, 9×9×9 k-mesh, spin-polarised, 6 steps): 12 s on 4 vCPUs (Intel Xeon 6975P-C).", "r²SCAN relaxation, 2 runs (18 atoms, 392 k-points, spin-polarised, 8 steps): 16 to 33 s each on 16 vCPUs (Intel Xeon).", "r²SCAN single point (9 atoms, 7×7×7 k-mesh, spin-polarised, light settings): 7 s on 4 vCPUs (Intel Xeon).", "r²SCAN single point, 2 runs (36 atoms, spin-polarised, light settings): 38 s (128 k-points) and 40 s (108 k-points) on 16 vCPUs (Intel Xeon).", "r²SCAN single point with band energies, 4 runs (9 atoms, 9×9×9 k-mesh, spin-polarised): from 6 s (bands at 22 k-points) to 12 s (bands at 40 k-points) on 4 vCPUs, summing to 38 s.", "Together these used 53 vCPU-minutes."]}}